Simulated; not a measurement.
{"formula": "TaNiS5", "space_group": "Cmcm", "property": "relaxed structure and formation energy", "method": {"name": "r²SCAN+rVV10", "program": "dft", "known_error": "On layered crystals in our tests, it missed measured formation enthalpies by 0.08 eV per atom and volumes by 1.9% on average. Its competing phases and elements may have used any of our builds. Put on one zero, their energies agreed within 0.13 meV per atom in nine of ten, but about one magnetic run in fifty ended in another state."}, "notes": ["The values with spin–orbit coupling rest on a further run, with no atom moved. All the others leave it out.", "The hull is built from a list of measured and predicted phases of these elements, in the same method. Most of those were relaxed by a learned potential and then loosely by DFT, which in a few left the potential's cell as it was.", "In our tests the cohesive energies of 22 transition metals missed by 0.4 eV per atom on average, and a compound carries its elements' errors in proportion.", "The states at the Fermi level are averaged over about 0.1 eV.", "A label such as S1 counts that element's sites, in the structure's order.", "The formation energy is relative to ferromagnetic fcc Ni, bcc Ta and orthorhombic S₈.", "Our list of phases has no other structure of this formula, so none was compared."], "values": {"formation_energy_eV_per_atom": -0.665, "energy_above_hull_meV_per_atom": 83, "cohesive_energy_eV_per_atom": 4.75, "band_gap_eV": 0.0, "states_at_fermi_level_per_eV_per_atom": 0.21, "unenhanced_sommerfeld_coefficient_mJ_per_K2_per_mol_of_atoms": 0.5, "density_g_per_cm3": 5.13, "volume_Å3_per_atom": 18.5, "magnetic_order": "none", "formation_energy_with_spin_orbit_eV_per_atom": -0.662, "band_gap_with_spin_orbit_eV": 0.0, "states_at_fermi_level_with_spin_orbit_per_eV_per_atom": 0.21, "dimensions_of_bonding": 2, "is_polar": false, "nearest_neighbours_Å": {"Ni–S": 2.25, "Ta–S": 2.48}, "neighbours": {"Ni": "6 S (2 at 2.25 and 4 at 2.26 Å) [NiS₆ octahedron, angles 86 to 94°]", "Ta": "8 S (2 at 2.48, 4 at 2.50 and 2 at 2.58 Å)", "S1": "2 Ta at 2.48 Å (84° apart)", "S2": "1 Ni at 2.25 Å and 2 Ta at 2.50 Å", "S3": "2 Ni at 2.26 Å (94° apart) and 1 Ta at 2.58 Å"}, "shortest_distances_of_other_pairs_Å": {"Ni–Ni": 3.3, "Ta–Ta": 3.3, "Ni–Ta": 3.65}, "lowest_mixture_of_other_formulas": [{"formula": "TaS3", "space_group": "P2_1/m", "share_of_atoms": 0.571, "formation_energy_eV_per_atom": -0.964, "structure_is_from": "the Materials Project"}, {"formula": "NiS2", "space_group": "Pa-3", "share_of_atoms": 0.429, "formation_energy_eV_per_atom": -0.46, "structure_is_from": "the Materials Project"}], "energy_above_that_mixture_meV_per_atom": 83}, "structure": {"cell": {"a": 3.301, "b": 12.06, "c": 13.012}, "sites": [["Ni", "4a", 0, 0, 0], ["Ta", "4c", 0, 0.4976, 0.25], ["S", "4c", 0, 0.8445, 0.25], ["S", "8f", 0, 0.1032, 0.1437], ["S", "8f", 0, 0.3995, 0.0739]], "relaxed_in": "r²SCAN+rVV10", "before_relaxation": {"source": "a guess, made by putting other elements into another crystal's structure, and relaxing or resizing it with learned potentials", "space_group": "Cmcm", "cell": {"a": 3.347, "b": 12.597, "c": 13.06}, "sites": [["Ni", "4a", 0, 0, 0], ["Ta", "4c", 0, 0.4959, 0.25], ["S", "4c", 0, 0.8498, 0.25], ["S", "8f", 0, 0.0978, 0.1445], ["S", "8f", 0, 0.406, 0.0731]]}}, "notes_on_the_results": {"notes": ["DFT reaches this structure both by itself and after a learned potential has taken the relaxation's first steps. No distortion of lower symmetry was looked for, except any that an order of spins or orbitals brings, so the crystal may be unstable against one.", "Through its 6 S, Ni shares edges with 2 Ni and 4 Ta. Through its 8 S, Ta shares faces with 2 Ta, and edges with 4 Ni.", "The strongest bonds, judged by their lengths, form layers, and the shortest contact between those is S–S at 3.62 Å.", "The relaxed crystal is itself among the listed phases, one built by analogy with a form of TaNiTe₅.", "No lower state came from starting with parallel or opposed spins.", "Its electrons could fill whole bands, but these overlap the next by at least 1.84 eV."]}, "run_times": {"relaxation_and_ground_state": ["The learned potential PET-OMat, first guess at the structure, which DFT may not use (14 atoms): 10 s on 4 vCPUs (Intel Xeon).", "r²SCAN+rVV10 single point, 2 runs (14 atoms, 48 k-points, spin-polarised): 19 s each on 4 vCPUs (AMD EPYC).", "r²SCAN+rVV10 single point, 9 runs (light settings): from 4 s (14 atoms, 225 k-points) to 36 s (28 atoms, 96 k-points, spin-polarised) on 16 vCPUs (AMD EPYC), summing to 2.4 min.", "r²SCAN+rVV10 relaxation, 4 runs (14 atoms): from 12 s (54 k-points, 7 steps) to 26 s (225 k-points, 8 steps) on 16 vCPUs (AMD EPYC), summing to 79 s.", "r²SCAN+rVV10 single point with band energies (14 atoms, 225 k-points, bands at 198 k-points): 13 s on 16 vCPUs (AMD EPYC).", "r²SCAN+rVV10 single point with density of states (14 atoms, 96 k-points, 768-point k-mesh for the density of states): 13 s on 16 vCPUs (AMD EPYC).", "r²SCAN+rVV10+SOC single point with density of states (14 atoms, 96 k-points, 768-point k-mesh for the density of states): 38 s on 16 vCPUs (AMD EPYC).", "Together these used 79 vCPU-minutes."]}}